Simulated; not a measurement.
{"title": "Dissociative adsorption, on Pt(111), with a quarter layer of O in fcc hollows (2×2): Ru(dmbd)(CO)₃ dissociates at a C–H bond of one of the diene's methyls", "sort": "dissociative adsorption", "process": "Steps of this sort occur in chemical vapour and atomic layer deposition. These molecules and this surface are one of many combinations that were calculated for comparison, and need not be a working process.", "equation": "Ru(dmbd)(CO)₃ → C₉H₉O₃Ru* + H*", "notation": "A star marks what is bound to the surface. dmbd is 2,3-dimethylbutadiene and CO is carbonyl.", "surface": "Pt(111), with a quarter layer of O in fcc hollows (2×2)", "molecules": ["Ru(dmbd)(CO)₃, tricarbonyl(2,3-dimethylbutadiene)ruthenium"], "series": [{"series": "on several surfaces: Ru(dmbd)(CO)₃ dissociates at a C–H bond of one of the diene's methyls", "what_changes": "the surface", "here": "Pt(111), with a quarter layer of O in fcc hollows (2×2)"}], "method": {"slab": "The slab was cut from the bulk crystal, with 4 atomic layers. The lowest 2 are held at the bulk's places. The cell has r²SCAN+rVV10's own lattice constants. For this record DFT relaxed all but the 32 held atoms of the slab's 68 (Pt₆₄O₄), in a periodic cell of 11.10 by 11.10 Å at 120° (1.07 nm²) that is 27.5 Å high.", "dft": "Plane-wave PAW DFT in our DFT code, with a cutoff of 570 eV (around which the plane waves fade out), a 3×3 mesh of k-points centred on Γ, Gaussian smearing of 0.2 eV and a dipole correction. Each gas is one molecule in a box, at the same cutoff. Structures were converged on r²SCAN+rVV10's own forces, to 0.03 eV/Å unless a doubt says otherwise, by our optimiser, in which a learned potential only chooses the next point. Each energy is then a single point with a search for lower electronic states, magnetic ones included. The values in rev-vdW-DF2 and RPBE are such single points on r²SCAN+rVV10's structures, and not those methods' own minima or saddles. RPBE has no dispersion term, so can put a state that dispersion binds, as it does a large adsorbed molecule, far too high.", "search": "Paths were searched with the potential PET-MAD (PET-MAD-S 1.6, learned from r²SCAN without spin), with D3(BJ) added. From 8 choices of reacting atoms it relaxed 265 poses with the bonds half made, tried to climb from 33 of them to saddles, and drove the bonds from 20 other starts, and found 45 paths, repeats included. The choices were of these sorts: with the molecule's H brought to an O atom bonded to three Pt, and its C to a Pt atom bonded to nine Pt; with the molecule's H brought to an O atom bonded to three Pt, and its C to a Pt atom bonded to one O and nine Pt; over one Pt atom; with the molecule's H brought to a Pt atom bonded to one O and nine Pt, and its C to a Pt atom bonded to nine Pt; with the molecule's H brought to a Pt atom bonded to nine Pt, and its C to a Pt atom bonded to one O and nine Pt; with the molecule's H brought to a Pt atom bonded to one O and nine Pt, and its C to a Pt atom bonded to one O and nine Pt. A second learned potential made 183 further searches for saddles and relaxed 200 poses of the adsorbed gas. 10 of the lowest paths were then tried in DFT. The record gives one that runs downhill from the gas if there is one, and otherwise the lowest, preferring those without side reactions. Each saddle has a negative curvature in DFT, and was followed down on both sides. A lower path, or another reaction altogether, may exist. Any barrier between the gas and the path's start wasn't searched for in DFT.", "zero_point_terms": "They are harmonic, from the vibrations of 6 atoms at and around the reacting bonds, with all the others held. Each is for r²SCAN+rVV10's own states, and needn't suit a method whose value is between others. None is given for a value whose free molecule isn't wholly among those atoms.", "warnings": "The optimiser's points go through the program's interface for dynamics, which can warn of a trajectory's energy whenever the search jumps to an unrelated structure. A real change of electronic state at a given structure shows against its single point, and is then listed as a doubt."}, "known_errors": ["This sort of step missed our check against measurements. Against 10 barriers from the gas to the dissociation of H₂, CH₄ and NH₃ on elemental metals, derived from experiments, r²SCAN+rVV10 was off by 0.34 eV on average (55% of their mean size), and too low in 9. Of 24 differences over 0.3 eV between those cases, r²SCAN+rVV10 had the right sign in 24, and was off by 0.26 eV (35%) on average. Most of the references are for a rigid face, where ours relaxes. That of H₂ on Ru is on the way in from the gas, where ours is a later saddle. No precursor was checked.", "In 97 random steps of this kind, searched with one potential, a second search with twice the tries found a path more than 0.1 eV lower, or one with no barrier, in 16, where barriers averaged 0.9 eV. Three slower ones hadn't ended, and neither search can find a mechanism that wasn't among its routes.", "On our structures, mostly of non-metals, VASP's single points repeated 133 of r²SCAN+rVV10's barriers to 0.008 eV on average (1% of their mean size), and 159 reaction energies to 0.012 eV (1%). A finer k-mesh moved such values by under 0.01 eV on average (under 1%), and by 0.17 eV at most.", "Energies are electronic ones, extrapolated to no smearing, with no zero-point, thermal or entropy terms and no spin–orbit coupling. They hold for this slab and coverage, and the slab's size wasn't varied for this case."], "doubts": ["Some of these results are doubtful; see the notes after them."], "reacting_bonds": {"site_and_mechanism": "over one Pt atom", "bonds_to_break": ["H78–C72"], "pairs_that_the_search_drew_together": ["H78–Pt56", "C72–Pt56"]}, "outcome": "One saddle was found on the path.", "values": [{"quantity": "barrier", "definition": "The energy of the saddle less that of the adsorbed complex. The path itself starts 0.62 eV above the latter, and no barrier between those two was calculated.", "eV": {"r²SCAN+rVV10": 1.39, "rev-vdW-DF2": 1.33, "RPBE": 1.46}, "agreement": "The slab's 2 methods with dispersion span 0.06 eV, or 4% of r²SCAN+rVV10's value.", "zero_point_term_to_add_eV": {"r²SCAN+rVV10": -0.19}}, {"quantity": "saddle's energy from the gas", "definition": "The energy of the saddle less that of the reactants apart. It's negative where the saddle lies below the gas's level.", "eV": {"r²SCAN+rVV10": -0.34, "rev-vdW-DF2": 0.11, "RPBE": 2.36}, "agreement": "The slab's 2 methods with dispersion disagree on the sign, and span 0.45 eV, or 132% of r²SCAN+rVV10's value. RPBE, without dispersion, has the opposite sign to r²SCAN+rVV10."}, {"quantity": "reverse barrier", "definition": "The energy of the saddle less that of the path's end.", "eV": {"r²SCAN+rVV10": 0.37, "rev-vdW-DF2": 0.26, "RPBE": 0.07}, "agreement": "The slab's 2 methods with dispersion span 0.11 eV, or 30% of r²SCAN+rVV10's value.", "zero_point_term_to_add_eV": {"r²SCAN+rVV10": -0.05}}, {"quantity": "largest rise", "definition": "Each method's own largest rise from one state to a later one, between the reactants and the products, among the states that it calculated. In r²SCAN+rVV10 it's from the adsorbed complex to the saddle.", "eV": {"r²SCAN+rVV10": 1.39, "rev-vdW-DF2": 1.33, "RPBE": 2.36}, "agreement": "The slab's 2 methods with dispersion span 0.06 eV, or 4% of r²SCAN+rVV10's value.", "zero_point_term_to_add_eV": {"r²SCAN+rVV10": -0.19}}, {"quantity": "adsorption energy", "definition": "The energy of the adsorbed complex less that of the reactants apart. It's negative where the gas binds, before it reacts. Only places near the reacting sites were searched.", "eV": {"r²SCAN+rVV10": -1.73, "rev-vdW-DF2": -1.23, "RPBE": 0.91}, "agreement": "The slab's 2 methods with dispersion agree on the sign, and span 0.50 eV, or 29% of r²SCAN+rVV10's value. RPBE, without dispersion, has the opposite sign to r²SCAN+rVV10."}, {"quantity": "reaction energy", "definition": "The energy of the path's end less that of the reactants apart. It's negative where the step releases energy. The product is the minimum in which this path ends, and may not be the lowest.", "eV": {"r²SCAN+rVV10": -0.7, "rev-vdW-DF2": -0.15, "RPBE": 2.3}, "agreement": "The slab's 2 methods with dispersion agree on the sign, and span 0.55 eV, or 79% of r²SCAN+rVV10's value. RPBE, without dispersion, has the opposite sign to r²SCAN+rVV10."}, {"quantity": "reaction energy to the lowest product found", "definition": "The same equation's energy, to the lowest product of a separate search over sites and conformers, which a learned potential proposed and DFT relaxed. No path to that product was calculated. This case's series take this value. Its route or site, before it relaxed: with the molecule's H brought to an O atom bonded to three Pt, and its C to a Pt atom bonded to nine Pt. In it O67 is bonded to H78 and Pt61; C72 is bonded to H79, H80, C71 and Pt62; H78 is bonded to O67.", "eV": {"r²SCAN+rVV10": -1.65, "rev-vdW-DF2": -1.15, "RPBE": 1.42}, "agreement": "The slab's 2 methods with dispersion agree on the sign, and span 0.50 eV, or 30% of r²SCAN+rVV10's value. RPBE, without dispersion, has the opposite sign to r²SCAN+rVV10."}], "rate_constants": {"about": "log₁₀ of rates in s⁻¹ over one saddle at one site, by harmonic transition-state theory. Each takes its method's energies, and r²SCAN+rVV10's quantum vibrations of the atoms that the zero-point terms cover, with those under 50 cm⁻¹ raised to that. The spread is that of the methods with dispersion. It isn't the whole error, since tunnelling, other paths, anharmonic motion and the other atoms' entropy are left out. None is given where a barrier is too low for the theory, or from a molecule that the method binds by under 3kT. They haven't been checked against measurements, and aren't rates of growth or etching.", "tables": [{"of": "From the adsorbed complex over the saddle. The molecule can desorb instead, so this doesn't rank gases by how readily they react.", "rates": [{"celsius": 100, "log10_per_second": {"r²SCAN+rVV10": -3.4, "rev-vdW-DF2": -2.7, "RPBE": null}, "spread_in_decades": 0.7}, {"celsius": 200, "log10_per_second": {"r²SCAN+rVV10": 0.1, "rev-vdW-DF2": 0.7, "RPBE": null}, "spread_in_decades": 0.6}, {"celsius": 300, "log10_per_second": {"r²SCAN+rVV10": 2.4, "rev-vdW-DF2": 2.9, "RPBE": null}, "spread_in_decades": 0.5}, {"celsius": 400, "log10_per_second": {"r²SCAN+rVV10": 4.1, "rev-vdW-DF2": 4.5, "RPBE": null}, "spread_in_decades": 0.4}]}, {"of": "Backwards from the path's end over the saddle.", "rates": [{"celsius": 100, "log10_per_second": {"r²SCAN+rVV10": 8.9, "rev-vdW-DF2": 10.4, "RPBE": null}, "spread_in_decades": 1.5}, {"celsius": 200, "log10_per_second": {"r²SCAN+rVV10": 10.0, "rev-vdW-DF2": 11.1, "RPBE": null}, "spread_in_decades": 1.1}, {"celsius": 300, "log10_per_second": {"r²SCAN+rVV10": 10.7, "rev-vdW-DF2": 11.6, "RPBE": null}, "spread_in_decades": 0.9}, {"celsius": 400, "log10_per_second": {"r²SCAN+rVV10": 11.2, "rev-vdW-DF2": 12.0, "RPBE": null}, "spread_in_decades": 0.8}]}]}, "states": {"about": "All of these are r²SCAN+rVV10's, unless a key names another method. An atom's number is its place in the cell, and a bonded neighbour is any atom within about 1.3 times the sum of the covalent radii, which at a saddle can be a mere contact. Energies count from the surface before the step, with any arriving gas far away. An imaginary wavenumber is from DFT's curvature along a direction that the optimiser's model gave, so its size is a lower limit. Stiff vibrations are the harmonic ones above 1300 cm⁻¹, of the atoms around the reacting bonds alone. Where a molecule has no bound empty level, its LUMO is a state of its box. A d band's centre is taken from 10 eV below the Fermi level to 5 eV above. The dipole is the whole cell's, and is positive where its positive end is on top.", "in_order": [{"state": "the surface before the step", "is": "a minimum", "bonded_neighbours_Å": {"Pt56": "9 Pt at 2.75 to 2.78"}, "bader_charges_e": {"Pt56": -0.06}, "work_function_eV": 5.89, "d_band_centres_from_the_fermi_level_eV": {"Pt56": -2.5}, "dipole_e_Å": -0.05}, {"state": "the arriving gas", "is": "a molecule of RuC₉H₁₀O₃", "lengths_Å": {"H78–C72": 1.09}, "stiff_vibrations_per_cm": [1403, 1480, 1484, 3026, 3092, 3125], "bonded_neighbours_Å": {"C72": "H79 1.09, H78 1.09, H80 1.09, C71 1.50", "H78": "C72 1.09"}, "bader_charges_e": {"C72": 0.05, "H78": 0.01}, "homo_lumo_gap_eV": {"r²SCAN+rVV10": 4.22}}, {"state": "the adsorbed complex", "is": "a minimum off the path, the lowest that was found with the gas whole, which may lie at another site", "energy_eV": -1.73, "lengths_Å": {"H78–C72": 1.09, "C86–Pt62": 2.02, "C88–Pt57": 2.11}, "stiff_vibrations_per_cm": [1403, 1477, 1488, 3019, 3089, 3133], "bonded_neighbours_Å": {"Pt57": "O67 2.05, C88 2.11, Pt53 2.65, Pt58 2.73, Pt56 2.75, Pt62 2.86, Pt60 3.00, Pt61 3.07, Pt41 3.08, Ru69 2.82", "Pt62": "C86 2.02, 9 Pt at 2.78 to 3.01, Ru69 3.13", "C72": "H78 1.09, H80 1.09, H79 1.10, C71 1.50", "H78": "C72 1.09", "C86": "O87 1.17, Pt62 2.02, Ru69 2.11", "C88": "O89 1.17, Ru69 2.01, Pt57 2.11"}, "bader_charges_e": {"Pt57": 0.26, "Pt62": 0.02, "C72": 0.05, "H78": 0.04, "C86": 0.89, "C88": 0.95, "sum over the atoms from the gas": 0.24}, "work_function_eV": 4.57, "dipole_e_Å": 0.73, "other_bonds_since_the_reactants": "Pt57–Ru69, Pt57–C88, Pt62–Ru69 and Pt62–C86 formed"}, {"state": "the path's start", "is": "a minimum", "energy_eV": -1.11, "lengths_Å": {"H78–C72": 1.1, "H78–Pt56": 2.36, "C72–Pt56": 3.22}, "other_bonds_since_the_reactants": "Pt64–C86 and O65–Ru69 formed"}, {"state": "the saddle", "is": "a saddle", "energy_eV": -0.34, "lengths_Å": {"H78–C72": 2.04, "H78–Pt56": 1.62, "C72–Pt56": 3.08}, "imaginary_wavenumber_per_cm": 595, "stiff_vibrations_per_cm": [1397, 1550, 1752, 3120, 3214], "bonded_neighbours_Å": {"Pt56": "H78 1.62, 9 Pt at 2.78 to 2.82", "C72": "H80 1.08, H79 1.08, C71 1.36", "H78": "Pt56 1.62"}, "bader_charges_e": {"Pt56": -0.06, "C72": -0.07, "H78": 0.03, "sum over the atoms from the gas": 0.41}, "work_function_eV": 4.8, "dipole_e_Å": 0.6, "other_bonds_since_the_reactants": "Pt64–C86 and O65–Ru69 formed, and Ru69–C71 parted"}, {"state": "the path's end", "is": "a minimum", "energy_eV": -0.7, "lengths_Å": {"H78–C72": 2.37, "H78–Pt56": 1.8, "C72–Pt56": 2.16}, "stiff_vibrations_per_cm": [1454, 3037, 3132], "bonded_neighbours_Å": {"Pt56": "H78 1.80, C72 2.16, 9 Pt at 2.75 to 2.94", "C72": "H79 1.09, H80 1.09, C71 1.46, Pt56 2.16", "H78": "Pt51 1.78, Pt56 1.80, Pt52 1.83"}, "bader_charges_e": {"Pt56": 0.09, "C72": -0.09, "H78": -0.03, "sum over the atoms from the gas": 0.46}, "work_function_eV": 4.3, "dipole_e_Å": 0.9, "other_bonds_since_the_reactants": "Pt51–H78, Pt52–H78, Pt64–C86 and O65–Ru69 formed"}]}, "structures": {"about": "Positions in Å of the reacting groups and the atoms that hold them, with the vacuum along +z. The slab is periodic in its plane, so two bonded atoms may be printed a cell apart. The minima and saddles are r²SCAN+rVV10's.", "the path's start": "Pt51 2.73 1.62 12.84; Pt52 1.39 3.95 12.82; Pt56 4.17 4.01 12.70; Pt64 -1.36 4.03 12.98; O65 1.23 5.50 14.20; Ru69 0.11 5.25 16.02; C70 1.33 3.42 17.08; C71 2.29 4.32 16.68; C72 3.42 3.88 15.83; C73 2.18 5.75 17.00; C74 3.10 6.73 16.35; C75 1.20 6.17 17.89; H76 1.36 2.42 16.67; H77 0.76 3.53 17.99; H78 3.54 4.48 14.92; H79 4.35 4.02 16.40; H80 3.35 2.83 15.55; H81 3.15 6.62 15.26; H82 4.12 6.58 16.73; H83 2.81 7.76 16.58; H84 1.06 7.23 18.04; H85 0.87 5.53 18.69; C86 -1.28 3.97 14.97; O87 -1.97 3.23 15.58; C88 -0.83 6.86 15.75; O89 -1.39 7.85 15.87; C90 -1.09 4.95 17.42; O91 -1.83 4.78 18.27", "the saddle": "Pt51 2.72 1.58 12.85; Pt52 1.36 3.94 12.83; Pt56 4.16 4.00 12.78; Pt64 -1.36 4.03 12.97; O65 1.27 5.55 14.10; Ru69 0.17 5.17 15.98; C70 1.41 3.42 16.43; C71 2.66 4.21 16.38; C72 3.84 3.80 15.84; C73 2.43 5.60 16.79; C74 3.26 6.71 16.25; C75 1.50 5.85 17.79; H76 1.40 2.59 15.72; H77 1.15 3.05 17.42; H78 3.12 3.57 13.95; H79 4.69 4.46 15.76; H80 4.01 2.74 15.66; H81 3.45 6.61 15.18; H82 4.24 6.70 16.74; H83 2.81 7.69 16.45; H84 1.33 6.87 18.11; H85 1.26 5.08 18.51; C86 -1.33 4.05 15.03; O87 -2.18 3.40 15.54; C88 -0.70 6.91 15.88; O89 -1.21 7.92 16.08; C90 -0.83 4.77 17.47; O91 -1.45 4.51 18.40", "the path's end": "Pt51 2.74 1.54 12.83; Pt52 1.35 3.97 12.75; Pt56 4.19 4.06 12.99; Pt64 -1.34 4.03 12.98; O65 1.31 5.59 14.07; Ru69 0.55 4.99 15.97; C70 2.13 3.25 16.22; C71 3.07 4.29 15.99; C72 4.24 4.15 15.15; C73 2.75 5.57 16.62; C74 3.40 6.83 16.16; C75 1.90 5.59 17.72; H76 2.20 2.36 15.60; H77 1.81 3.04 17.23; H78 2.76 3.15 13.59; H79 4.97 4.94 15.33; H80 4.68 3.16 15.31; H81 3.48 6.89 15.07; H82 4.42 6.89 16.55; H83 2.86 7.71 16.52; H84 1.67 6.55 18.17; H85 1.85 4.75 18.40; C86 -1.14 4.02 15.00; O87 -2.01 3.50 15.61; C88 -0.46 6.58 16.07; O89 -1.07 7.54 16.25; C90 -0.30 4.31 17.48; O91 -0.81 3.90 18.41"}, "notes_on_the_results": {"doubts": ["The path's start lies 0.62 eV above the adsorbed complex. No path up to it was converged, so a higher saddle may lie there. Or a much easier way may start from that complex.", "The program warned of the electronic state or energy of the lowest product (unconfirmed nonmagnetic state).", "The program warned of the electronic state or energy of the path's start (unconfirmed nonmagnetic state).", "The program warned of the electronic state or energy of the saddle (unconfirmed nonmagnetic state).", "The program warned of the electronic state or energy of the path's end (unconfirmed nonmagnetic state)."]}, "run_times": ["search for the step's paths with the learned potential PET-MAD and D3(BJ) (91 atoms): 2,823 s on 16 vCPUs (Intel Xeon).", "first guesses at the step's saddles with the learned potential PET-MAD and D3(BJ) (91 atoms): 315 s on 16 vCPUs (Intel Xeon).", "searches for saddles and their ends with a learned potential, and not DFT, 3 runs (91 atoms): 19 to 91 s each on one shared H100.", "turning groups about their bonds, with no energies: 2 s on 4 vCPUs (AMD EPYC).", "relaxations with a learned potential, and not DFT, 2 runs (91 atoms): 47 to 54 s each on one shared H100.", "checks of the proposed structures with the learned potential PET-MAD and D3(BJ), 2 runs (91 atoms): 67 to 260 s each on 8 vCPUs (AMD EPYC).", "r²SCAN+rVV10 relaxation in our DFT code, with the learned potential PET-MAD choosing the steps, 8 runs (68 to 91 atoms): 229 to 1,609 s each on 16 vCPUs (AMD EPYC, Intel Xeon).", "r²SCAN+rVV10 single point in our DFT code, with a search for lower electronic states, 11 runs (68 to 91 atoms): 1,917 to 3,943 s each on 16 vCPUs (AMD EPYC, Intel Xeon).", "r²SCAN+rVV10 relaxation of a molecule in our DFT code, with the learned potential PET-MAD choosing the steps (23 atoms): 36 s on 16 vCPUs (AMD EPYC).", "r²SCAN+rVV10 single point of a molecule in our DFT code, with a search for lower electronic states (23 atoms): 39 s on 16 vCPUs (AMD EPYC).", "r²SCAN+rVV10 search for saddles and their ends in our DFT code, with the learned potential PET-MAD choosing the steps (91 atoms): 10,716 s on 16 vCPUs (AMD EPYC).", "search for the lowest product with the learned potential PET-MAD and D3(BJ) (91 atoms): 722 s on 16 vCPUs (AMD EPYC).", "rev-vdW-DF2 single point in our DFT code, with a search for lower electronic states, 2 runs (68 to 91 atoms): 607 to 644 s each on 16 vCPUs (AMD EPYC).", "RPBE single point in our DFT code, with a search for lower electronic states, 2 runs (68 to 91 atoms): 507 to 729 s each on 16 vCPUs (AMD EPYC).", "rev-vdW-DF2 single point of a molecule in our DFT code, with a search for lower electronic states (23 atoms): 35 s on 16 vCPUs (AMD EPYC).", "RPBE single point of a molecule in our DFT code, with a search for lower electronic states (23 atoms): 12 s on 16 vCPUs (AMD EPYC).", "rev-vdW-DF2 single points on 3 structures in our DFT code, with a search for lower electronic states (91 atoms): 2,025 s on 16 vCPUs (Intel Xeon).", "RPBE single points on 3 structures in our DFT code, with a search for lower electronic states (91 atoms): 4,151 s on 16 vCPUs (AMD EPYC 9755).", "r²SCAN+rVV10 force constants by finite differences in our DFT code, 5 runs (23 to 91 atoms): 123 to 6,225 s each on 16 vCPUs (AMD EPYC, Intel Xeon)."]}